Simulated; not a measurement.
{"material": "A free film of α (corundum, R-3c) Al2O3 with (0001) faces, 7 layers of cations thick, in a 2×2 cell, at its crystal's own lattice, bare, doped with 1 × (2 N for O and 1 O vacancy) in the cell", "series": ["A free film of α (corundum, R-3c) Al2O3 with (0001) faces, 7 layers of cations thick, in a 2×2 cell, at its crystal's own lattice, bare, doped with 1 × (a dopant's neutral group) in the cell. What changes is the dopant."], "method": "Plane-wave PAW DFT in VASP 6.6.1, with static nuclei and a 600 eV cutoff, on a neutral periodic film of Al56O81N2 with 14 Å of vacuum and a dipole correction. It was cut from the crystal's r²SCAN+rVV10 structure (indexed on a cell of 4.750, 4.750 and 12.963 Å at 90.0°, 90.0° and 120.0°), with a face of 9.499 × 9.499 Å at 60.0°. Energies are on a 1×2 k-mesh that is shifted off Γ. Levels are on a 2×2 one with Γ, which can miss a band's edge, and so are HSE06's energies, as differences from r²SCAN+rVV10's. One-shot HSE06 is HSE06's energy and levels on r²SCAN+rVV10's orbitals, without self-consistency. There is no vibrational energy, substrate or electrode. The cell has 56 cation sites, 8 in each layer, so the dopants aren't dilute. At each depth the learned potential PET-MAD, with an electrostatic term of ours, searched their sites and surroundings, from the undoped film's r²SCAN+rVV10 structure. The dopants stay in the named layers of cations, or for an anion beside them, and anything that only balances their charge may lie about a layer further. The middle is only 3 layers under a face's, so it isn't the bulk. r²SCAN+rVV10 relaxed the lowest few, with every atom free and steps from PET-MAD, and the other functionals' values are single points on the lowest that keeps the phase, or failing that the lowest. For the solution energy the undoped film takes up 2 NH3 and gives off 3 H2O, with molecules as free ones at 0 K. By our own mark, a doped film keeps its phase if the bonds of the half of its cations that lie furthest from the dopants are, as vectors, within 0.16 Å of the undoped film's on average.", "known_errors": ["r²SCAN+rVV10's segregation energies, against 4 estimated from annealed surfaces (Y in ZrO2 and Al2O3, Ca in MgO and Mg in Al2O3): 143% off on average (our mark is 50%), and 3 are too large in size; 4 of 4 have the right sign. This missed our marks. Their trends across dopants, and the solution energies, are unchecked.", "The crystals' ionisation energies in HSE06, one-shot or self-consistent, against 9 from photoemission on oxides and GaN: 7% off on average (our mark is 10%), and 3 are too large in size; the changes between them are 71% off (mark 50%), and 24 of 27 go the right way. This missed our marks.", "A search with twice the effort, from another seed, found a lower form, by over 0.05 eV a cell, in 3 of 35 of the dopants' depths that keep their phase. The largest gain was 1.05 eV a cell, or 70% of their mean solution energy.", "In PBEsol, Quantum ESPRESSO's energies for each area differ from VASP's by 1.1% on average, in 82 of our bare films.", "On average over the 27 of our bare Al2O3 films that had both, one-shot HSE06 differs from self-consistent HSE06 by 0.2% in the energy for each area, +0.06 eV (+0.8%) in the ionisation energy and -0.01 eV (-0.2%) in the gap.", "A dopant's own empty level may be further off. One-shot gaps are wider than self-consistent ones by 10% in TiO2, 32% in CeO2, and within 5% of them in our other compounds that had both.", "A doped film often has several nearly tied forms, and which is lowest can change the vacuum's step by 1 eV, or as much as its whole size."], "doubts": ["Some of these results are doubtful; see the notes after them."], "thickness_at_the_crystal's_density_nm": 1.51, "segregation_energy_eV_per_N": {"about": "The film's energy with the dopants there, over that with them in its middle.", "in the top layer": {"r²SCAN+rVV10": -0.592, "r²SCAN": -0.558, "PBEsol": -0.513, "LDA": -0.567, "one-shot HSE06": -0.505, "methods_agree_on_the_sign": "yes"}, "in the second layer": {"r²SCAN+rVV10": -1.017, "r²SCAN": -0.98, "PBEsol": -0.97, "LDA": -1.016, "one-shot HSE06": -0.957, "methods_agree_on_the_sign": "yes"}}, "about_the_edges": "Against the vacuum beside each face. The film's own edges are its last filled and first empty levels, wherever in the film they lie.", "the_undoped_film's_own_edges_eV": {"r²SCAN+rVV10": {"top": {"ionisation_energy": 6.64, "electron_affinity": 1.24}, "bottom": {"ionisation_energy": 6.65, "electron_affinity": 1.25}, "gap": 5.4}, "one-shot HSE06": {"top": {"ionisation_energy": 7.47, "electron_affinity": 1.19}, "bottom": {"ionisation_energy": 7.48, "electron_affinity": 1.2}, "gap": 6.28}}, "about_the_sites": "Coordinations are Hoppe's effective ones, with their weighted bond lengths, and charges are Bader's. A vacancy's place is the undoped film's O site that is left over when the others are paired with the doped film's anions. Those often move so that two or more sites share the vacancy, and another of them, a few Å away, could then as well have been given.", "with_the_dopants": {"in the top layer": {"search": "PET-MAD relaxed 864 starts, of which 0 left the phase, and r²SCAN+rVV10 relaxed 3. The others ended +0.05 and +0.09 eV from this one.", "r²SCAN+rVV10_change_in_the_bonds_far_from_them_A": 0.0, "that_change_in_each_layer_from_the_top_A": [0.28, 0.16, 0.04, 0.01, 0.0, 0.0, 0.0], "solution_energy_eV_per_N": {"r²SCAN+rVV10": 4.269, "r²SCAN": 4.216, "PBEsol": 3.866, "LDA": 4.115, "one-shot HSE06": 3.962, "methods_agree_on_the_sign": "yes"}, "change_from_the_undoped_film_in_the_top's_vacuum_over_the_bottom's_eV": {"r²SCAN+rVV10": 0.6, "r²SCAN": 0.6, "PBEsol": 0.58, "LDA": 0.57}, "the_film's_own_edges_eV": {"r²SCAN+rVV10": {"top": {"ionisation_energy": 5.2, "electron_affinity": 2.12}, "bottom": {"ionisation_energy": 4.61, "electron_affinity": 1.52}, "gap": 3.08}, "one-shot HSE06": {"top": {"ionisation_energy": 5.89, "electron_affinity": 1.93}, "bottom": {"ionisation_energy": 5.29, "electron_affinity": 1.34}, "gap": 3.95}}, "r²SCAN+rVV10_sites": [{"what": "N", "depth_under_the_top_layer_A": -0.59, "as": "1 N on 3 cations at 1.80 Å, -2.28 e"}, {"what": "N", "depth_under_the_top_layer_A": 1.4, "distances_to_those_before_A": [3.6], "as": "1 N on 5 cations at 2.00 Å, -2.38 e"}, {"what": "O vacancy", "depth_under_the_top_layer_A": -0.4, "distances_to_those_before_A": [2.66, 2.32]}]}, "in the second layer": {"search": "PET-MAD relaxed 915 starts, of which 0 left the phase, and r²SCAN+rVV10 relaxed 3. The others ended +0.21 and +0.21 eV from this one.", "r²SCAN+rVV10_change_in_the_bonds_far_from_them_A": 0.0, "that_change_in_each_layer_from_the_top_A": [0.31, 0.16, 0.04, 0.01, 0.0, 0.0, 0.0], "solution_energy_eV_per_N": {"r²SCAN+rVV10": 3.844, "r²SCAN": 3.794, "PBEsol": 3.41, "LDA": 3.666, "one-shot HSE06": 3.51, "methods_agree_on_the_sign": "yes"}, "change_from_the_undoped_film_in_the_top's_vacuum_over_the_bottom's_eV": {"r²SCAN+rVV10": 0.9, "r²SCAN": 0.91, "PBEsol": 0.86, "LDA": 0.86}, "the_film's_own_edges_eV": {"r²SCAN+rVV10": {"top": {"ionisation_energy": 6.24, "electron_affinity": 2.34}, "bottom": {"ionisation_energy": 5.35, "electron_affinity": 1.45}, "gap": 3.9}, "one-shot HSE06": {"top": {"ionisation_energy": 6.92, "electron_affinity": 2.13}, "bottom": {"ionisation_energy": 6.03, "electron_affinity": 1.24}, "gap": 4.79}}, "r²SCAN+rVV10_sites": [{"what": "O vacancy", "depth_under_the_top_layer_A": -0.46}, {"what": "N", "depth_under_the_top_layer_A": 1.49, "distances_to_those_before_A": [2.49], "as": "1 N on 5 cations at 1.96 Å, -2.40 e"}, {"what": "N", "depth_under_the_top_layer_A": 1.36, "distances_to_those_before_A": [2.36, 2.64], "as": "1 N on 5 cations at 1.98 Å, -2.37 e"}]}, "in the middle": {"search": "PET-MAD relaxed 860 starts, of which 0 left the phase, and r²SCAN+rVV10 relaxed 3. The others ended +0.15 and +0.27 eV from this one.", "r²SCAN+rVV10_change_in_the_bonds_far_from_them_A": 0.01, "that_change_in_each_layer_from_the_top_A": [0.01, 0.03, 0.11, 0.2, 0.1, 0.02, 0.01], "solution_energy_eV_per_N": {"r²SCAN+rVV10": 4.861, "r²SCAN": 4.774, "PBEsol": 4.379, "LDA": 4.682, "one-shot HSE06": 4.467, "methods_agree_on_the_sign": "yes"}, "change_from_the_undoped_film_in_the_top's_vacuum_over_the_bottom's_eV": {"r²SCAN+rVV10": -0.01, "r²SCAN": -0.01, "PBEsol": -0.01, "LDA": -0.01}, "the_film's_own_edges_eV": {"r²SCAN+rVV10": {"top": {"ionisation_energy": 5.21, "electron_affinity": 2.16}, "bottom": {"ionisation_energy": 5.23, "electron_affinity": 2.17}, "gap": 3.06}, "one-shot HSE06": {"top": {"ionisation_energy": 5.89, "electron_affinity": 1.96}, "bottom": {"ionisation_energy": 5.91, "electron_affinity": 1.98}, "gap": 3.93}}, "r²SCAN+rVV10_sites": [{"what": "O vacancy", "depth_under_the_top_layer_A": 6.14}, {"what": "N", "depth_under_the_top_layer_A": 6.13, "distances_to_those_before_A": [2.31], "as": "1 N on 4 cations at 1.88 Å, -2.34 e"}, {"what": "N", "depth_under_the_top_layer_A": 6.13, "distances_to_those_before_A": [2.79, 5.1], "as": "1 N on 4 cations at 1.87 Å, -2.31 e"}]}}, "r²SCAN+rVV10_structure_with_the_dopants_in_the_second_layer": {"cell_A": [[9.499, 0.0, 0.0], [4.75, 8.227, 0.0], [0.0, 0.0, 27.4]], "fractional_positions": {"Al": "0.8306 0.8398 0.7452; 0.3210 0.8537 0.7423; 0.3082 0.3416 0.7196; 0.7939 0.3588 0.7085; 0.4790 0.5161 0.7062; 0.5017 0.0026 0.7032; 0.9912 0.0122 0.7012; 0.9930 0.5248 0.6999; 0.6599 0.6719 0.6959; 0.6609 0.1707 0.6936; 0.1571 0.6819 0.6936; 0.1820 0.1563 0.6837; 0.8303 0.8382 0.6239; 0.3343 0.8310 0.6226; 0.3369 0.3351 0.6221; 0.8400 0.3348 0.6188; 0.5027 0.5037 0.6089; 0.0104 0.4961 0.6089; 0.5026 0.9984 0.6070; 0.0009 0.9994 0.6065; 0.6710 0.6667 0.5456; 0.6689 0.1674 0.5454; 0.1695 0.6675 0.5452; 0.1712 0.1661 0.5447; 0.8372 0.8330 0.5277; 0.3375 0.8329 0.5271; 0.3360 0.3342 0.5270; 0.8365 0.3334 0.5254; 0.5040 0.9999 0.4666; 0.0033 0.9996 0.4664; 0.0037 0.5003 0.4663; 0.5028 0.5007 0.4662; 0.6700 0.6668 0.4484; 0.6701 0.1669 0.4484; 0.1700 0.6668 0.4484; 0.1704 0.1666 0.4480; 0.8367 0.8335 0.3869; 0.3370 0.8334 0.3868; 0.3368 0.3336 0.3868; 0.8367 0.3335 0.3867; 0.5035 0.0002 0.3707; 0.0035 0.0001 0.3706; 0.0033 0.5002 0.3706; 0.5035 0.5001 0.3706; 0.6701 0.6668 0.3018; 0.6701 0.1668 0.3017; 0.1701 0.1668 0.3017; 0.1701 0.6668 0.3017; 0.8368 0.8335 0.2921; 0.3368 0.8335 0.2921; 0.3368 0.3335 0.2921; 0.8368 0.3335 0.2920; 0.5035 0.0002 0.2549; 0.0034 0.5002 0.2549; 0.0035 0.0001 0.2548; 0.5034 0.5001 0.2548", "O": "0.8258 0.6653 0.7381; 0.6397 0.5239 0.7369; 0.1470 0.5287 0.7363; 0.6583 0.0174 0.7352; 0.5055 0.8367 0.7351; 0.3119 0.6815 0.7351; 0.0032 0.8443 0.7344; 0.3223 0.1579 0.7328; 0.1479 0.0337 0.7314; 0.8235 0.1773 0.7308; 0.4929 0.3345 0.7294; 0.6561 0.8455 0.6568; 0.6636 0.3449 0.6565; 0.4963 0.6584 0.6558; 0.3417 0.5083 0.6558; 0.9963 0.6675 0.6553; 0.1524 0.8510 0.6551; 0.5031 0.1542 0.6550; 0.8423 0.0061 0.6542; 0.0014 0.1584 0.6536; 0.3518 0.9936 0.6529; 0.8376 0.6766 0.5775; 0.4911 0.3356 0.5768; 0.6829 0.4871 0.5758; 0.6817 0.9859 0.5756; 0.3366 0.6800 0.5756; 0.1839 0.4870 0.5752; 0.1816 0.9869 0.5752; 0.9879 0.8346 0.5752; 0.3380 0.1798 0.5752; 0.4896 0.8330 0.5751; 0.9915 0.3356 0.5750; 0.8377 0.1808 0.5745; 0.6710 0.8192 0.4971; 0.5169 0.1675 0.4970; 0.0167 0.6667 0.4969; 0.8225 0.0140 0.4968; 0.3231 0.5138 0.4967; 0.1702 0.8196 0.4966; 0.5175 0.6663 0.4966; 0.8232 0.5139 0.4966; 0.3232 0.0136 0.4966; 0.6692 0.3203 0.4965; 0.1704 0.3196 0.4964; 0.0174 0.1668 0.4963; 0.6570 0.9994 0.4181; 0.5029 0.8472 0.4180; 0.0027 0.8472 0.4180; 0.8504 0.6538 0.4179; 0.8504 0.1538 0.4179; 0.3508 0.1537 0.4179; 0.1570 0.4996 0.4179; 0.5027 0.3471 0.4179; 0.3504 0.6537 0.4179; 0.6572 0.4994 0.4179; 0.0027 0.3472 0.4178; 0.1571 0.9993 0.4178; 0.6811 0.8338 0.3385; 0.8370 0.9889 0.3385; 0.3371 0.9889 0.3385; 0.4922 0.6778 0.3385; 0.9922 0.6778 0.3385; 0.1811 0.3338 0.3384; 0.4922 0.1777 0.3384; 0.1811 0.8337 0.3384; 0.3371 0.4889 0.3384; 0.9922 0.1778 0.3384; 0.6811 0.3337 0.3384; 0.8370 0.4889 0.3384; 0.6780 0.0050 0.2602; 0.5083 0.8208 0.2602; 0.8241 0.6747 0.2602; 0.0083 0.8208 0.2602; 0.1780 0.0050 0.2602; 0.3241 0.1746 0.2602; 0.1779 0.5050 0.2601; 0.3241 0.6746 0.2601; 0.5083 0.3208 0.2601; 0.8241 0.1746 0.2601; 0.0084 0.3208 0.2601; 0.6779 0.5051 0.2601", "N": "0.8474 0.4807 0.6663; 0.1662 0.3494 0.6614"}}, "notes_on_the_results": {"doubts": ["With the dopants in the second layer, the O vacancy has ended at or partly at the top face, so the values there include its own segregation."]}, "run_times": ["a crystal's r²SCAN+rVV10 relaxation in VASP, with steps from PET-MAD (10 atoms): 409 s on 8 vCPUs (AMD EPYC).", "a search of the faces with the learned potential PET-MAD, 4 runs (35 to 140 atoms): 100 to 651 s each on 16 vCPUs (AMD EPYC, Intel Xeon).", "a film's r²SCAN+rVV10 relaxation in VASP, with steps from PET-MAD (35 atoms): 553 s on 16 vCPUs (Intel Xeon).", "a film's r²SCAN+rVV10 relaxation in VASP, with steps from PET-MAD, 10 runs (139 to 140 atoms): 985 to 2,771 s each on 32 vCPUs (AMD EPYC, Intel Xeon).", "a search of the dopants' sites with the learned potential PET-MAD, 12 runs (139 atoms): 248 to 949 s each on 32 vCPUs (AMD EPYC, Intel Xeon).", "a film's single points in VASP, in r²SCAN+rVV10, r²SCAN, PBEsol and the LDA, with Bader's charges by critic2, 4 runs (139 to 140 atoms): 1,893 to 4,963 s each on 32 vCPUs (AMD EPYC, Intel Xeon).", "a film's one-shot HSE06 single point in VASP, after one in r²SCAN+rVV10, 4 runs (139 to 140 atoms): 1,967 to 2,461 s each on 32 vCPUs (AMD EPYC, Intel Xeon).", "a crystal's single points in VASP, in r²SCAN+rVV10, r²SCAN, PBEsol and the LDA, with Bader's charges by critic2 (40 atoms): 531 s on 16 vCPUs (AMD EPYC).", "a crystal's one-shot HSE06 single point in VASP, after one in r²SCAN+rVV10 (40 atoms): 470 s on 32 vCPUs (AMD EPYC).", "a molecule's r²SCAN+rVV10 relaxation in VASP, and its single points in the other functionals, 2 runs (3 to 4 atoms): 344 to 457 s each on 16 vCPUs (AMD EPYC, Intel Xeon)."]}